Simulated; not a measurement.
{"title": "Selective deposition: binding and first reactions of Ru(dmpd)₂ [bis(2,4-dimethylpentadienyl)ruthenium] on hydroxylated monoclinic ZrO₂(-111), with 4.5 bridging OH per nm²", "notation": "A star marks what is bound to the surface. dmpd is 2,4-dimethylpentadienyl.", "series": [{"series": "Selective deposition: Ru(dmpd)₂ [bis(2,4-dimethylpentadienyl)ruthenium] on each surface", "what_changes": "the surface"}, {"series": "Selective deposition: each precursor on hydroxylated monoclinic ZrO₂(-111), with 4.5 bridging OH per nm²", "what_changes": "the precursor"}], "method": {"slab": "The slab was cut from the bulk crystal, with 3 trilayers, of which the lowest is held. Water was split on it, at places that were sought with the learned potential PET-MAD and ranked in r²SCAN+rVV10. Its back has the same ending, which is held too. For this record DFT relaxed all but the 45 held atoms of the slab's 126 (Zr₃₆H₁₂O₇₈), in a periodic cell of 11.97 by 12.18 Å at 114° (1.33 nm²) that is 32.5 Å high.", "dft": "Plane-wave PAW DFT, with a cutoff of 540 eV (around which the plane waves fade out), the Γ point alone, Gaussian smearing of 0.01 eV and a dipole correction. Each gas is one molecule in a box, at the same cutoff. Structures were converged on r²SCAN+rVV10's own forces, to 0.03 eV/Å unless a doubt says otherwise, by our optimiser, in which a learned potential only chooses the next point. Each energy is then a single point with a search for lower electronic states, magnetic ones included. The values in HSE06-D3(BJ), optB88-vdW, rev-vdW-DF2 and ωB97M-V are such single points on r²SCAN+rVV10's structures, and not those methods' own minima or saddles.", "search_for_poses": "Poses of the whole molecule were proposed by the learned potential PET-MAD-S 1.6.0 and another learned potential, from 240 starts and by brief heating. DFT relaxed 7 of the lowest. The bound state is the lowest that stayed whole, of those and of the reactions' own starts, and a lower one may exist.", "search_for_reactions": "The sorts of reaction were chosen by rule, from the molecule's groups and the face's sites. Each was searched with the potential PET-MAD (PET-MAD-S 1.6, learned from r²SCAN without spin), with D3(BJ) added, from many docked starts at a few sites of each kind and from the lowest poses, by climbing from half-made bonds and by driving them. A second search with a learned potential proposed further paths. DFT followed the likeliest paths of the likeliest sorts, going by their tops and by how firmly their products are held. A product is its own path's, and a lower one may lie at another site. A saddle has a negative curvature in DFT, and was followed down on both sides. No barrier was searched for between the gas, the bound state and a path's own start. A lower path, or another reaction altogether, may exist.", "warnings": "The optimiser's points go through the program's interface for dynamics, which can warn of a trajectory's energy whenever the search jumps to an unrelated structure. A real change of electronic state at a given structure shows against its single point, and is then listed as a doubt.", "states": "All of these are r²SCAN+rVV10's, unless a key names another method. An atom's number is its place in the cell, and a bonded neighbour is any atom within about 1.3 times the sum of the covalent radii, which at a saddle can be a mere contact. Energies count from the surface before the step, with any arriving gas far away. An imaginary wavenumber is from DFT's curvature along a direction that the optimiser's model gave, so its size is a lower limit. A slab's gap and edges are those of the whole thin slab at its k-points, surface states and underside included, so they aren't the material's own. Where a molecule has no bound empty level, its LUMO is a state of its box. The dipole is the whole cell's, and is positive where its positive end is on top. Lists of vibrations hold the other atoms still, and so can give a smaller imaginary one. Positions are those of the molecule and the atoms that hold it, with the vacuum along +z."}, "known_errors": ["This method's transition states missed our check against measurements: r²SCAN+rVV10 put 18 of 19, mostly of small molecules on silicon and metals, lower against the gas than experiments do, and was off by 0.38 eV on average (76% of their mean size, or 3.7 decades in a rate at 250 °C), and rev-vdW-DF2 by 0.30 eV (59%). A second check judged r²SCAN+rVV10's mean errors by pass marks that we fixed beforehand. Its measurements are mostly of small molecules, and its desorptions mostly of weakly bound ones, near 200 K. The 55 free-energy barriers to desorption from metals were 22% off, mostly too high, which passes, but is no better than guessing one value for all (rev-vdW-DF2 was 30% off, mostly too low, and misses). Without Au and Ag r²SCAN+rVV10's error is 32%, which would miss. The 31 on bare oxides and graphite were 18% off, which passes (rev-vdW-DF2 was 29% off, and misses). The 20 prefactors of desorption were 1.5 decades off, mostly too high, which only just passes, but is no better than guessing one value for all. The 16 free-energy barriers to a first reaction on metals were 26% off, mostly too low, which misses (rev-vdW-DF2 was 26% off, mostly too low, and misses). The 14 free-energy barriers to a layer's decomposition on metals were 51% off, mostly too high, which misses, and is no better than guessing one value for all (rev-vdW-DF2 was 50% off, and misses). The worst was four times too high, in a perfect layer that left its fragments no free site, and 3 more layers gave no value. The 10 chances that a precursor reacts at a collision were 4.2 decades off, too high in 8, which misses, and is no better than guessing one value for all (rev-vdW-DF2 was 4.0 decades off, too high in 8, and misses). About half of those references are our estimates from the dose that saturates a face, whereas the calculation is for its best site. The 12 chances that H₂ or CH₄ reacts at a collision with a metal were 1.6 decades off, too high in 12, which passes (rev-vdW-DF2 was 1.0 decades off, too high in 10, and passes). The 43 full layers' densities were 27% off, which misses. On metals the outcome was right for 42 of 43 molecules that react on heating, and 18 of 27 that leave whole, which misses. Another 5 of its slowest cases hadn't ended. No rate was checked for a precursor of Mo, Ru or Hf, on a native oxide, or for any precursor on a layer.", "In r²SCAN+rVV10, 39 bound states moved by 0.02 eV on average (1% of the binding), and by 0.2 eV at most. The tops of 34 fastest reactions moved by 0.11 eV (11% of the barrier): four were lower by 0.1 to 0.5 eV, and three were higher, the worst by 0.8 and 1.2 eV. Once a slower reaction's top fell by 0.5 eV, which made it the fastest. Both searches share their potentials and their rules for sites, so they can miss the same path.", "Outside the rates, energies are electronic ones, extrapolated to no smearing, with no zero-point, thermal or entropy terms and no spin–orbit coupling. They hold for this slab and coverage, and the slab's size wasn't varied for this case.", "The face is one ideal slab, without steps, defects or impurities other than any that its description names, and it carries one such molecule in each cell.", "These are calculated steps on ideal slabs, and no forecast of whether or where a film grows, even where the methods agree. A rule that we built on such steps called 22 of 50 published cases of selective deposition rightly (44%), where always saying “no selectivity” gets 25."], "binding": {"value": {"quantity": "adsorption energy, which is negative where it binds. With its sign turned it's the barrier to desorption, if none lies in the way of adsorption", "eV": {"r²SCAN+rVV10": -1.11, "HSE06-D3(BJ)": -1.32, "optB88-vdW": -1.16, "rev-vdW-DF2": -0.87, "ωB97M-V": -1.22}, "agreement": "The slab's 5 methods with dispersion agree on the sign, and span 0.45 eV, or 41% of r²SCAN+rVV10's value."}, "relaxed_poses_above_the_lowest_in_r²SCAN+rVV10_eV": "0.00, 0.01, 0.01, 0.06, 0.06, 0.12, 0.38. These are the relaxations' own energies, before any search for a lower magnetic state.", "held_by": "no bond or hydrogen bond, going by distances", "shortest_distances_Å": {"its C to the face's Zr": 2.93}, "states": {"the surface alone": {"bonded_neighbours_Å": {"Zr101": "O80 1.98, O106 2.05, O95 2.09, O112 2.10, O110 2.22, O90 2.32"}, "bader_charges_e": {"Zr101": 2.64}, "gap_eV": {"r²SCAN+rVV10": 4.43, "HSE06-D3(BJ)": 5.56}, "band_edges_from_the_vacuum_eV": {"r²SCAN+rVV10": {"highest_filled": -6.52, "lowest_empty": -2.09}, "HSE06-D3(BJ)": {"highest_filled": -7.22, "lowest_empty": -1.67}}, "dipole_e_Å": 0.0}, "the free molecule": {"bonded_neighbours_Å": {"Ru127": "10 C at 2.17 to 2.22", "C152": "H162 1.08, H163 1.09, C150 1.42, Ru127 2.19", "H162": "C152 1.08"}, "bader_charges_e": {"Ru127": 0.81, "C152": -0.13, "H162": 0.01}, "homo_lumo_gap_eV": {"r²SCAN+rVV10": 3.61, "HSE06-D3(BJ)": 4.72}}, "the bound molecule": {"bonded_neighbours_Å": {"Zr101": "O80 2.00, O106 2.05, O95 2.09, O112 2.10, O110 2.22, O90 2.33", "Ru127": "10 C at 2.16 to 2.22", "C152": "H162 1.08, H163 1.08, C150 1.42, Ru127 2.22", "H162": "C152 1.08"}, "bader_charges_e": {"Zr101": 2.65, "Ru127": 0.82, "C152": -0.24, "H162": 0.02, "sum over the atoms from the gas": 0.02}, "gap_eV": {"r²SCAN+rVV10": 3.0, "HSE06-D3(BJ)": 4.11}, "dipole_e_Å": 0.23}}, "vibrations": {"method": "r²SCAN+rVV10, harmonic, with imaginary wavenumbers written as negative", "moving_atoms": "C14H22Ru", "zero_point_energy_less_the_reactants_eV": 0.02, "wavenumbers_per_cm": [3241, 3211, 3205, 3188, 3142, 3119, 3116, 3113, 3110, 3110, 3107, 3104, 3103, 3098, 3079, 3078, 3075, 3067, 3011, 3011, 3009, 3001, 1519, 1516, 1511, 1505, 1495, 1489, 1487, 1482, 1479, 1477, 1474, 1469, 1461, 1454, 1405, 1401, 1394, 1392, 1390, 1389, 1376, 1368, 1295, 1291, 1202, 1195, 1075, 1070, 1048, 1044, 1043, 1038, 1022, 1011, 1007, 1005, 992, 986, 955, 928, 926, 922, 904, 898, 875, 871, 866, 863, 852, 814, 778, 751, 618, 609, 564, 559, 548, 528, 454, 449, 441, 438, 425, 421, 401, 383, 364, 336, 315, 297, 252, 243, 238, 230, 210, 206, 193, 190, 182, 159, 135, 119, 81, 60, 50, 45, 32, 21, 19]}, "positions_Å": "O80 4.54 2.89 12.46; O90 2.44 3.75 13.71; O95 6.59 3.88 14.25; Zr101 4.60 3.26 14.43; O106 4.19 5.24 14.75; O110 5.85 1.46 14.80; O112 3.32 1.73 15.08; Ru127 5.53 2.76 19.32; C128 5.89 1.99 21.32; C129 4.74 2.83 21.33; C130 3.39 2.31 21.75; C131 4.82 4.18 20.86; C132 5.90 4.76 20.14; C133 5.64 6.07 19.44; C134 7.14 4.08 19.93; H135 5.70 0.94 21.52; H136 6.83 2.33 21.72; H137 3.32 1.24 21.54; H138 3.26 2.44 22.83; H139 2.57 2.82 21.24; H140 3.89 4.74 20.84; H141 6.24 6.13 18.52; H142 5.94 6.89 20.09; H143 4.59 6.20 19.18; H144 7.69 3.64 20.75; H145 7.78 4.53 19.18; C146 6.53 1.16 18.23; C147 5.17 0.77 18.44; C148 4.89 -0.52 19.17; C149 4.05 1.59 18.15; C150 4.08 2.96 17.72; C151 2.81 3.76 17.80; C152 5.29 3.55 17.26; H153 7.27 0.55 18.75; H154 6.89 1.56 17.30; H155 5.72 -0.79 19.82; H156 4.78 -1.33 18.43; H157 3.97 -0.48 19.75; H158 3.09 1.22 18.49; H159 3.03 4.83 17.79; H160 2.23 3.51 18.69; H161 2.17 3.54 16.94; H162 6.01 3.00 16.68; H163 5.29 4.62 17.10"}, "reactions": [{"sort": "exchange of its dmpd with the face's O–H", "equation": "O–H* + Ru(dmpd)₂ → O–Ru(dmpd)* + Hdmpd", "reacting_bonds": {"where_the_path's_search_began": "at an OH bonded to two Zr, with that group's own hydrogen", "bonds_to_form": ["H123–C146", "Ru127–O117"], "bonds_to_break": ["O117–H123"], "bonds_free_to_break_or_stay": ["Ru127–C146", "Ru127–C147", "Ru127–C149", "Ru127–C150", "Ru127–C152"]}, "outcome": "One saddle was found on the path. The product has a lower form, which a learned potential found and DFT relaxed, and the way to it wasn't calculated.", "doubts": ["Its rate, and any one energy for its whole equation, let the by-product leave as the product takes its settled form, which has more bonds to the face. No barrier to that was searched for, so the rate is an upper limit."], "values": [{"quantity": "barrier, from the bound molecule to the highest saddle", "eV": {"r²SCAN+rVV10": 1.36, "HSE06-D3(BJ)": 1.53, "optB88-vdW": 1.21, "rev-vdW-DF2": 1.28, "ωB97M-V": 1.51}, "agreement": "The slab's 5 methods with dispersion span 0.32 eV, or 24% of r²SCAN+rVV10's value."}, {"quantity": "energy of the highest saddle, from the reactants apart", "eV": {"r²SCAN+rVV10": 0.24, "HSE06-D3(BJ)": 0.22, "optB88-vdW": 0.05, "rev-vdW-DF2": 0.41, "ωB97M-V": 0.29}, "agreement": "The slab's 5 methods with dispersion agree on the sign, and span 0.36 eV, or 150% of r²SCAN+rVV10's value."}, {"quantity": "reaction energy with all the products on the surface, from the reactants apart", "eV": {"r²SCAN+rVV10": -0.58, "HSE06-D3(BJ)": -0.67, "optB88-vdW": -0.68, "rev-vdW-DF2": -0.29, "ωB97M-V": -0.52}, "agreement": "The slab's 5 methods with dispersion agree on the sign, and span 0.39 eV, or 67% of r²SCAN+rVV10's value."}, {"quantity": "reaction energy with the by-product in the gas, from the reactants apart"}, {"quantity": "the same, with the product in its settled form"}, {"quantity": "desorption energy of the by-product, which includes the surface's relaxation afterwards, with no barrier searched for"}], "states": [{"state": "the path's start", "is": "a minimum", "energy_eV": -1.05, "lengths_Å": {"H123–C146": 2.54, "Ru127–O117": 3.83, "O117–H123": 0.97, "Ru127–C146": 2.19, "Ru127–C147": 2.2, "Ru127–C149": 2.22, "Ru127–C150": 2.18, "Ru127–C152": 2.2}, "bonded_neighbours_Å": {"O117": "H123 0.97, Zr103 2.19, Zr91 2.20", "H123": "O117 0.97", "Ru127": "10 C at 2.17 to 2.23", "C146": "H154 1.08, H153 1.09, C147 1.43, Ru127 2.19", "C147": "C149 1.42, C146 1.43, C148 1.50, Ru127 2.20", "C149": "H158 1.09, C147 1.42, C150 1.43, Ru127 2.22", "C150": "C152 1.42, C149 1.43, C151 1.51, Ru127 2.18", "C152": "H162 1.08, H163 1.09, C150 1.42, Ru127 2.20"}, "bader_charges_e": {"O117": -1.3, "H123": 0.59, "Ru127": 0.79, "C146": -0.16, "C149": -0.11, "C150": -0.07, "C152": -0.13, "sum over the atoms from the gas": 0.02}, "gap_eV": {"r²SCAN+rVV10": 3.47, "HSE06-D3(BJ)": 4.64}, "dipole_e_Å": 0.65}, {"state": "the saddle", "is": "a saddle", "energy_eV": 0.24, "lengths_Å": {"H123–C146": 1.12, "Ru127–O117": 3.03, "O117–H123": 1.9, "Ru127–C146": 2.68, "Ru127–C147": 2.24, "Ru127–C149": 2.21, "Ru127–C150": 2.2, "Ru127–C152": 2.2}, "angles_deg": {"O117–H123–C146": 174, "Ru127–C146–H123": 61, "H123–O117–Ru127": 51, "C146–Ru127–O117": 63, "C147–Ru127–O117": 94, "C149–Ru127–O117": 126, "C150–Ru127–O117": 125, "C152–Ru127–O117": 92}, "imaginary_wavenumber_per_cm": 106, "bonded_neighbours_Å": {"O117": "Zr91 2.03, Zr103 2.06", "H123": "C146 1.12", "Ru127": "9 C at 2.14 to 2.25", "C146": "H154 1.09, H153 1.09, H123 1.12, C147 1.50", "C147": "C149 1.40, C146 1.50, C148 1.50, Ru127 2.24", "C149": "H158 1.09, C147 1.40, C150 1.43, Ru127 2.21", "C150": "C152 1.41, C149 1.43, C151 1.50, Ru127 2.20", "C152": "H162 1.08, H163 1.08, C150 1.41, Ru127 2.20"}, "bader_charges_e": {"O117": -1.26, "H123": 0.13, "Ru127": 0.84, "C149": -0.09, "C150": -0.07, "C152": -0.16}, "gap_eV": {"r²SCAN+rVV10": 2.45, "HSE06-D3(BJ)": 3.52}, "dipole_e_Å": 1.45}, {"state": "the path's end", "is": "a minimum", "energy_eV": -0.58, "lengths_Å": {"H123–C146": 1.1, "Ru127–O117": 2.2, "O117–H123": 2.2, "Ru127–C146": 3.22, "Ru127–C147": 2.42, "Ru127–C149": 2.22, "Ru127–C150": 2.21, "Ru127–C152": 2.22}, "bonded_neighbours_Å": {"O117": "Zr103 2.11, Zr91 2.13, Ru127 2.20", "H123": "C146 1.10", "Ru127": "9 C at 2.19 to 2.42, O117 2.20", "C146": "H154 1.09, H153 1.09, H123 1.10, C147 1.49", "C147": "C149 1.39, C146 1.49, C148 1.50, Ru127 2.42", "C149": "H158 1.09, C147 1.39, C150 1.43, Ru127 2.22", "C150": "C152 1.41, C149 1.43, C151 1.50, Ru127 2.21", "C152": "H162 1.08, H163 1.09, C150 1.41, Ru127 2.22"}, "bader_charges_e": {"O117": -1.23, "H123": 0.03, "Ru127": 0.94, "C146": -0.01, "C147": -0.06, "C149": -0.1, "C152": -0.17}, "gap_eV": {"r²SCAN+rVV10": 3.27, "HSE06-D3(BJ)": 4.3}, "dipole_e_Å": 1.02, "other_bonds_since_the_reactants": "Zr103–O119 parted"}, {"state": "the surface after the step", "is": "a minimum", "lengths_Å": {"Ru127–O117": 1.9}, "bonded_neighbours_Å": {"O117": "Ru127 1.90, Zr91 2.12, Zr103 2.17", "Ru127": "O117 1.90, C134 2.07, C128 2.10, C132 2.13, C129 2.14, C131 2.20"}, "bader_charges_e": {"O117": -1.22, "Ru127": 0.8}, "gap_eV": {"r²SCAN+rVV10": 1.99, "HSE06-D3(BJ)": 3.26}, "band_edges_from_the_vacuum_eV": {"r²SCAN+rVV10": {"highest_filled": -4.48, "lowest_empty": -2.49}, "HSE06-D3(BJ)": {"highest_filled": -5.21, "lowest_empty": -1.95}}, "dipole_e_Å": 0.47, "other_bonds_since_the_reactants": "Zr103–O119 parted"}, {"state": "the leaving gas", "is": "a molecule of C₇H₁₂", "lengths_Å": {"H123–C146": 1.1}, "bonded_neighbours_Å": {"H123": "C146 1.10", "C146": "H154 1.09, H153 1.09, H123 1.10, C147 1.50", "C147": "C149 1.34, C146 1.50, C148 1.50", "C149": "H158 1.09, C147 1.34, C150 1.46", "C150": "C152 1.34, C149 1.46, C151 1.50", "C152": "H162 1.08, H163 1.08, C150 1.34"}, "bader_charges_e": {"H123": 0.0, "C146": 0.03, "C147": -0.01, "C149": -0.04, "C150": -0.01, "C152": -0.05}, "homo_lumo_gap_eV": {"r²SCAN+rVV10": 4.31, "HSE06-D3(BJ)": 5.12}}, {"state": "the settled product", "bonded_neighbours_Å": {"O117": "Ru127 2.05, Zr91 2.08, Zr103 2.15", "Ru127": "O117 2.05, O112 2.18, C128 2.11, C134 2.11, C129 2.12, C131 2.13, C132 2.15"}, "bader_charges_e": {"O117": -1.24, "Ru127": 0.85}, "gap_eV": {"r²SCAN+rVV10": 2.29, "HSE06-D3(BJ)": 3.45}, "dipole_e_Å": 0.15}], "vibrations_at_its_top": {"method": "r²SCAN+rVV10, harmonic, with imaginary wavenumbers written as negative", "moving_atoms": "C14H23ORu", "zero_point_energy_less_the_reactants_eV": 0.03, "wavenumbers_per_cm": [3251, 3204, 3184, 3129, 3129, 3120, 3117, 3115, 3114, 3108, 3108, 3104, 3096, 3082, 3080, 3079, 3072, 3028, 3018, 3017, 3016, 3011, 2612, 1552, 1548, 1524, 1518, 1503, 1491, 1489, 1486, 1482, 1477, 1477, 1470, 1468, 1462, 1446, 1430, 1414, 1407, 1402, 1392, 1390, 1389, 1386, 1365, 1293, 1282, 1218, 1181, 1082, 1076, 1075, 1045, 1043, 1041, 1024, 1019, 1013, 1011, 1006, 990, 986, 976, 955, 953, 947, 932, 883, 879, 876, 844, 832, 783, 774, 608, 596, 580, 562, 535, 486, 479, 464, 456, 452, 445, 431, 418, 391, 355, 353, 344, 325, 319, 300, 278, 262, 255, 247, 233, 216, 216, 196, 187, 166, 159, 142, 133, 91, 74, 63, 55, 38, 26, 19, -125]}, "positions_Å": {"the saddle": "Zr91 1.45 1.86 14.12; Zr103 -1.26 3.53 14.80; O117 0.36 2.59 15.67; H123 1.54 3.44 16.89; Ru127 0.57 2.24 18.67; C128 -1.39 3.29 18.61; C129 -1.21 2.65 19.85; C130 -1.24 3.43 21.14; C131 -0.85 1.27 19.95; C132 -0.58 0.34 18.89; C133 0.00 -1.00 19.24; C134 -0.66 0.72 17.54; H135 -1.42 4.38 18.65; H136 -1.97 2.87 17.81; H137 -1.04 4.48 20.97; H138 -2.24 3.36 21.57; H139 -0.53 3.04 21.88; H140 -0.61 0.91 20.95; H141 0.74 -1.30 18.49; H142 -0.81 -1.74 19.21; H143 0.44 -1.02 20.23; H144 -1.44 1.33 17.12; H145 -0.16 0.07 16.84; C146 2.21 4.04 17.55; C147 1.76 4.12 18.98; C148 1.22 5.46 19.39; C149 2.09 3.19 19.97; C150 2.43 1.81 19.76; C151 2.57 0.95 20.99; C152 2.52 1.23 18.48; H153 2.20 5.05 17.13; H154 3.22 3.63 17.46; H155 0.42 5.77 18.71; H156 2.01 6.20 19.29; H157 0.85 5.47 20.41; H158 1.86 3.47 21.00; H159 2.41 -0.10 20.76; H160 1.89 1.25 21.79; H161 3.59 1.05 21.37; H162 2.93 1.73 17.61; H163 2.60 0.15 18.44", "the surface after the step": "Zr91 1.55 1.79 14.02; Zr103 -1.21 3.54 14.70; O117 0.50 2.62 15.66; Ru127 -0.07 2.53 17.47; C128 -1.79 3.67 17.86; C129 -0.97 3.66 19.04; C130 -0.43 4.94 19.60; C131 -0.54 2.43 19.62; C132 -0.64 1.15 19.00; C133 0.27 0.06 19.50; C134 -1.38 0.96 17.79; H135 -1.86 4.64 17.38; H136 -2.70 3.08 17.77; H137 -0.20 5.64 18.79; H138 -1.17 5.42 20.24; H139 0.48 4.79 20.18; H140 0.17 2.51 20.43; H141 0.68 -0.51 18.67; H142 -0.30 -0.64 20.12; H143 1.10 0.45 20.10; H144 -2.42 1.24 17.65; H145 -1.12 0.03 17.28"}}], "other_sorts_that_were_searched": [{"sort": "scission of its Ru–dmpd bond", "equation": "Ru(dmpd)₂ → Ru(dmpd)* + dmpd*", "outcome": "The potential ranked it behind those above, so DFT didn't follow it."}], "rates": {"about": "Rates are by transition-state theory, from each named method's energies on r²SCAN+rVV10's structures, with a value for each temperature. The spread is the range of the methods' logarithms. rev-vdW-DF2 and optB88-vdW are close kin, so their agreement shows little. Gases are ideal, with their translation, rigid rotation, symmetry number and spin. Calculated vibrations are r²SCAN+rVV10's harmonic ones, of the whole molecule and of the surface's light atoms that it engages. A small imaginary one counts as real, and any under 50 cm⁻¹ is raised to that. Every site is taken to cover 0.2 nm², to match the calculated one, to ignore its neighbours and to trap each molecule that strikes it while it's empty. Desorption follows from that by detailed balance. “At once” marks a constant over kT/h, about 10¹³ s⁻¹, where this theory fails and no spread is given. A reaction's rate is how fast an unreacted site is converted for good, if that were its only reaction. A product can fall back until its by-product leaves, or until a further step uses it up, which is assumed to take a second. Only the time that a site spends unreacted is counted, so a rate can exceed that step's. The rate includes the wait for a molecule, so it can't exceed the collisions, and methods that all reach that limit may still differ on the barrier. Tunnelling, other conformers and a weakly bound molecule's free gliding are left out, so the spread isn't the whole error. These are single steps on an ideal face, and not rates of growth.", "celsius": [150, 250, 350, 450], "gas_pressure_Pa": 10, "log10_collisions_with_a_site_per_second": [4.2, 4.1, 4.1, 4.1], "the_whole_molecule": {"vibrations": "calculated", "entropy_of_adsorption_J_per_mol_K_at_250_C_and_1_bar": -186, "desorption": {"log10_prefactor_per_second_at_250_C": 17.6, "arrhenius_activation_energy_eV_at_250_C": {"r²SCAN+rVV10": 1.0, "rev-vdW-DF2": 0.76, "optB88-vdW": 1.05, "HSE06-D3(BJ)": 1.2, "ωB97M-V": 1.11}, "log10_rate_constant_per_second": {"r²SCAN+rVV10": [5.7, 8.0, 9.5, 10.6], "rev-vdW-DF2": [8.5, 10.3, 11.5, 12.3], "optB88-vdW": [5.1, 7.5, 9.1, 10.3], "HSE06-D3(BJ)": [3.2, 6.0, 7.9, 9.2], "ωB97M-V": [4.4, 6.9, 8.6, 9.8], "spread": [5.3, 4.3, 3.6, 3.1]}}, "log10_share_of_sites_taken_if_it_did_not_react": {"r²SCAN+rVV10": [-1.5, -3.9, -5.4, -6.5], "rev-vdW-DF2": [-4.4, -6.2, -7.4, -8.2], "optB88-vdW": [-1.0, -3.4, -5.0, -6.2], "HSE06-D3(BJ)": [0.0, -1.9, -3.8, -5.1], "ωB97M-V": [-0.4, -2.8, -4.5, -5.8], "spread": [4.4, 4.3, 3.6, 3.1]}}, "reactions": [{"equation": "O–H* + Ru(dmpd)₂ → O–Ru(dmpd)* + Hdmpd", "vibrations": "calculated", "over_its_transition_state_from_the_bound_molecule": {"log10_prefactor_per_second_at_250_C": 12.2, "arrhenius_activation_energy_eV_at_250_C": {"r²SCAN+rVV10": 1.35, "rev-vdW-DF2": 1.28, "optB88-vdW": 1.21, "HSE06-D3(BJ)": 1.53, "ωB97M-V": 1.51}, "log10_rate_constant_per_second": {"r²SCAN+rVV10": [-3.9, -0.8, 1.3, 2.8], "rev-vdW-DF2": [-3.0, -0.1, 1.9, 3.3], "optB88-vdW": [-2.1, 0.6, 2.5, 3.8], "HSE06-D3(BJ)": [-6.0, -2.5, -0.2, 1.5], "ωB97M-V": [-5.7, -2.3, 0.0, 1.7], "spread": [3.9, 3.1, 2.7, 2.3]}}, "log10_reverse_rate_constant_per_second": {"r²SCAN+rVV10": [3.4, 5.3, 6.5, 7.4], "rev-vdW-DF2": [5.0, 6.5, 7.5, 8.3], "optB88-vdW": [4.6, 6.2, 7.3, 8.1], "HSE06-D3(BJ)": [2.7, 4.7, 6.0, 7.0], "ωB97M-V": [3.6, 5.4, 6.6, 7.5], "spread": [2.3, 1.8, 1.5, 1.3]}, "log10_chance_that_a_colliding_molecule_reacts_before_it_leaves": {"r²SCAN+rVV10": [-9.6, -8.8, -8.2, -7.8], "rev-vdW-DF2": [-11.5, -10.4, -9.5, -8.9], "optB88-vdW": [-7.3, -6.9, -6.7, -6.5], "HSE06-D3(BJ)": [-9.3, -8.5, -8.0, -7.6], "ωB97M-V": [-10.1, -9.2, -8.6, -8.1], "spread": [4.2, 3.5, 2.8, 2.4]}, "log10_rate_per_site_per_second": {"r²SCAN+rVV10": [-5.4, -4.7, -4.1, -3.7], "rev-vdW-DF2": [-7.3, -6.2, -5.5, -4.9], "optB88-vdW": [-3.1, -2.8, -2.6, -2.4], "HSE06-D3(BJ)": [-6.1, -4.4, -3.9, -3.6], "ωB97M-V": [-6.2, -5.1, -4.5, -4.1], "spread": [4.2, 3.4, 2.9, 2.5]}}]}, "notes_on_the_results": {"doubts": ["Every OH bridges two Zr, whereas half of those on the like face of HfO₂ are terminal, so the two differ in their sites as well as their cation."]}, "run_times": ["placing of the adsorbate's starts, by geometry alone: 8 s on 4 vCPUs (Intel Xeon).", "relaxations with a learned potential, and not DFT, 2 runs (163 atoms): 2 to 49 s each on one shared H100.", "anneals by molecular dynamics, and relaxations with a learned potential, and not DFT, 3 runs (144 to 163 atoms): 36 to 66 s each on one shared H100.", "search for poses with the learned potential PET-MAD-S 1.6.0 and D3 (163 atoms): 1,574 s on 16 vCPUs (AMD EPYC).", "r²SCAN+rVV10 relaxation, with the learned potential PET-MAD choosing the steps, 15 runs (126 to 163 atoms): 37 to 159 s each on 16 vCPUs (AMD EPYC, Intel Xeon).", "r²SCAN+rVV10 single point, with a search for lower electronic states, 17 runs (126 to 163 atoms): 90 to 633 s each on 16 vCPUs (AMD EPYC, Intel Xeon).", "r²SCAN+rVV10 relaxation of a molecule in the DFT code, with the learned potential PET-MAD choosing the steps (37 atoms): 74 s on 16 vCPUs (AMD EPYC).", "r²SCAN+rVV10 single point of a molecule in the DFT code, with a search for lower electronic states (37 atoms): 79 s on 16 vCPUs (AMD EPYC).", "search for the step's paths with the learned potential PET-MAD and D3(BJ), 2 runs (163 atoms): 4,762 to 16,208 s each on 32 vCPUs (AMD EPYC).", "first guesses at the step's saddles with the learned potential PET-MAD and D3(BJ), 2 runs (163 atoms): 582 to 683 s each on 16 vCPUs (AMD EPYC).", "searches for saddles and their ends with a learned potential, and not DFT, 5 runs (163 atoms): 35 to 720 s each on one shared H100.", "turning groups about their bonds, with no energies: 3 s on 4 vCPUs (Intel Xeon).", "checks of the proposed structures with the learned potential PET-MAD and D3(BJ) (163 atoms): 565 s on 8 vCPUs (Intel Xeon).", "r²SCAN+rVV10 search for saddles and their ends in the DFT code, with the learned potential PET-MAD choosing the steps (163 atoms): 1,117 s on 32 vCPUs (AMD EPYC).", "r²SCAN+rVV10 search for saddles and their ends in the DFT code, with the learned potential PET-MAD choosing the steps, 3 runs (163 atoms): 1,666 to 5,882 s each on 16 vCPUs (Intel Xeon).", "r²SCAN+rVV10 relaxation of a molecule in the DFT code, with the learned potential PET-MAD choosing the steps, 2 runs (19 atoms): 25 to 103 s each on 8 vCPUs (AMD EPYC, Intel Xeon).", "r²SCAN+rVV10 single point of a molecule in the DFT code, with a search for lower electronic states, 2 runs (19 atoms): 105 to 152 s each on 8 vCPUs (Intel Xeon).", "rev-vdW-DF2 single point, with a search for lower electronic states, 4 runs (126 to 163 atoms): 57 to 185 s each on 16 vCPUs (AMD EPYC, Intel Xeon).", "optB88-vdW single point, with a search for lower electronic states, 4 runs (126 to 163 atoms): 43 to 223 s each on 16 vCPUs (AMD EPYC, Intel Xeon).", "HSE06-D3(BJ) single point, with a search for lower electronic states, 3 runs (144 to 163 atoms): 538 to 1,006 s each on 16 vCPUs (AMD EPYC, Intel Xeon).", "ωB97M-V single point, with a search for lower electronic states, 3 runs (144 to 163 atoms): 2,483 to 3,053 s each on 16 vCPUs (AMD EPYC, Intel Xeon).", "rev-vdW-DF2 single point of a molecule in the DFT code, with a search for lower electronic states (37 atoms): 30 s on 16 vCPUs (AMD EPYC).", "optB88-vdW single point of a molecule in the DFT code, with a search for lower electronic states (37 atoms): 22 s on 16 vCPUs (AMD EPYC).", "HSE06-D3(BJ) single point of a molecule in the DFT code, with a search for lower electronic states (37 atoms): 9 s on one H200.", "ωB97M-V single point of a molecule in the DFT code, with a search for lower electronic states (37 atoms): 17 s on one H200.", "rev-vdW-DF2 single point of a molecule in the DFT code, with a search for lower electronic states, 2 runs (19 atoms): 42 to 103 s each on 8 vCPUs (Intel Xeon).", "optB88-vdW single point of a molecule in the DFT code, with a search for lower electronic states, 2 runs (19 atoms): 46 to 105 s each on 8 vCPUs (Intel Xeon).", "HSE06-D3(BJ) single point of a molecule in the DFT code, with a search for lower electronic states (19 atoms): 30 s on 16 vCPUs (AMD EPYC).", "ωB97M-V single point of a molecule in the DFT code, with a search for lower electronic states (19 atoms): 67 s on 16 vCPUs (AMD EPYC).", "HSE06-D3(BJ) single point, with a search for lower electronic states (126 atoms): 21 s on one H200.", "ωB97M-V single point, with a search for lower electronic states (126 atoms): 56 s on one H200.", "rev-vdW-DF2 single points on 5 structures in the DFT code, with a search for lower electronic states (163 atoms): 278 s on 16 vCPUs (AMD EPYC).", "optB88-vdW single points on 5 structures in the DFT code, with a search for lower electronic states (163 atoms): 777 s on 16 vCPUs (Intel Xeon).", "HSE06-D3(BJ) single points on 5 structures in the DFT code, with a search for lower electronic states (163 atoms): 2,229 s on 16 vCPUs (AMD EPYC).", "ωB97M-V single points on 5 structures in the DFT code, with a search for lower electronic states (163 atoms): 14,182 s on 16 vCPUs (Intel Xeon).", "HSE06-D3(BJ) single point of a molecule in the DFT code, with a search for lower electronic states (19 atoms): 55 s on 8 vCPUs (Intel Xeon).", "ωB97M-V single point of a molecule in the DFT code, with a search for lower electronic states (19 atoms): 209 s on 8 vCPUs (Intel Xeon).", "rev-vdW-DF2 single points on 4 structures in the DFT code, with a search for lower electronic states (163 atoms): 755 s on 16 vCPUs (Intel Xeon).", "optB88-vdW single points on 4 structures in the DFT code, with a search for lower electronic states (163 atoms): 786 s on 16 vCPUs (Intel Xeon).", "HSE06-D3(BJ) single points on 4 structures in the DFT code, with a search for lower electronic states (163 atoms): 5,675 s on 16 vCPUs (Intel Xeon).", "ωB97M-V single points on 4 structures in the DFT code, with a search for lower electronic states (163 atoms): 7,053 s on 16 vCPUs (AMD EPYC).", "r²SCAN+rVV10 force constants by finite differences in the DFT code, 22 runs (37 to 163 atoms): 376 to 1,943 s each on 16 vCPUs (AMD EPYC, Intel Xeon).", "r²SCAN+rVV10 force constants by finite differences in the DFT code (19 atoms): 695 s on 8 vCPUs (AMD EPYC)."]}